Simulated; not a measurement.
{"formula": "Zn2PdO4", "space_group": "Imma", "property": "electric field gradients and quadrupole couplings", "method": {"name": "r²SCAN", "program": "dft", "known_error": "In our tests on 74 crystals, 83 quadrupole couplings of various elements lay typically 10% from the measured ones, and within 25% four times in five, though small ones can be far off."}, "notes": ["The gradients are for atoms at rest. Vzz is the tensor's principal value of largest size. A coupling is the size of eQVzz/h, for the isotope's tabulated quadrupole moment Q (Stone, IAEA, INDC(NDS)-0833, 2021). A site's number counts its element's sites in the structure's order.", "The remaining notes are on the crystal's structure and ground state.", "The gap of an oxide of Zn, Cd, In or tetravalent Sn in r²SCAN is often half the real one."], "caution": "The crystal's structure or ground state is in some doubt; see the notes after the results.", "structure": {"cell": {"a": 5.881, "b": 6.044, "c": 8.653}, "sites": [["Zn", "4c", 0.25, 0.25, 0.25], ["Zn", "4e", 0, 0.25, 0.6475], ["Pd", "4a", 0, 0, 0], ["O", "8h", 0, 0.0176, 0.2315], ["O", "8i", 0.2284, 0.25, -0.0008]], "relaxed_in": "r²SCAN", "starting_structure": "a guess, made by putting other elements into another crystal's structure, and relaxing or resizing it with learned potentials"}, "values": {"sites": {"Zn1": {"Vzz_1e21_V_per_m2": 6.41, "asymmetry": 0.01, "Vzz_axis": "at 87° to its shortest bond (to O)", "isotope": "67Zn", "quadrupole_coupling_size_MHz": 18.9, "highest_NQR_line_MHz": 5.68}, "Zn2": {"Vzz_1e21_V_per_m2": -3.62, "asymmetry": 0.68, "Vzz_axis": "along b", "isotope": "67Zn", "quadrupole_coupling_size_MHz": 10.7, "highest_NQR_line_MHz": 2.98}, "Pd": {"Vzz_1e21_V_per_m2": null}, "O1": {"Vzz_1e21_V_per_m2": 10.0, "asymmetry": 0.55, "isotope": "17O", "quadrupole_coupling_size_MHz": 6.21, "highest_NQR_line_MHz": 1.77}, "O2": {"Vzz_1e21_V_per_m2": -11.0, "asymmetry": 0.16, "isotope": "17O", "quadrupole_coupling_size_MHz": 6.83, "highest_NQR_line_MHz": 2.04}}}, "ground_state": {"method": "r²SCAN", "program": "dft", "energy_above_hull_meV_per_atom": 19, "magnetic_order": "none"}, "notes_on_the_results": {"notes": ["In 10²¹ V/m², Vzz comes out as −8.24 (asymmetry 0.09) at Pd. That isn't given as a value, since it's what is left of large parts that cancel, on which our codes have disagreed.", "The remaining notes are on the crystal's structure and ground state.", "The crystal lies 19 meV per atom above another structure of this formula, one from Alexandria in space group P4_122."]}, "run_times": {"this_property": ["r²SCAN single point with electric field gradients (14 atoms, 288 k-points): 16 s on 4 vCPUs (AMD EPYC)."]}}